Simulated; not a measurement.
{"property": "XPS core-level shifts at a defect", "host": "wurtzite BeO", "formula": "BeO", "space_group": "P6_3mc", "defect": "F on a site of O next to an interstitial H", "symbol": "F_O–H_i(0)", "charge": 0, "series": ["Core-level shifts of F in wurtzite BeO", "Core-level shifts of the host's atoms around a guest on a site of O next to an interstitial H in wurtzite BeO"], "method": "Every value is calculated by DFT, and not measured, in the plane-wave PAW program VASP 6.6.1. The cell has 224 sites, on a lattice from r²SCAN in our DFT code, with one mean-value k-point, a cutoff of 410 eV and the PAW files Be_GW, F, H and O. The start is the lowest state of this charge in an earlier search of many sites, shapes and spins, in r²SCAN and HSE06. Its relaxation is in the meta-GGA r²SCAN, as a closed shell. That state's bonds, charges and core levels are used to choose at most three atoms, within 5.5 Å of the defect. On that structure, r²SCAN, the screened hybrid HSE06 and the GGA PBEsol give each one's binding energy as the difference of two total energies (ΔSCF), without and with a whole core hole. Its electron leaves the cell, the valence electrons relax, and the atoms and the other core electrons are held. The hole has no spin, and there is no spin–orbit coupling. Such an energy holds a constant of the PAW file, so only its shift is given, from a reference in the same supercell. Our own code aligns each cell with the perfect one by its far atoms' core levels, and takes out the potential of a charged defect's images, as Kumagai and Oba's point charges (Phys. Rev. B 89, 195205) in the crystal's calculated static permittivity. Bader charges are from critic2, with the smooth valence density summed in the whole density's basins, so they can differ from all-electron ones. The warm-ups start from neutral atoms' density, which in a charged cell draws a harmless warning from VASP's mixer (BRMIX).", "definitions": "A positive shift is to a higher binding energy. It's that between two peaks of one sample, with one Fermi level, in the limit of few defects. A defect that moves the Fermi level also moves all the peaks together, which isn't counted. A charged defect's own potential is counted, with no screening by free carriers or by a nearby defect of the other sign. The initial-state part is from the Kohn–Sham core level in the ground state, and the screening part is the rest, which is negative where the electrons screen the hole better than at the reference. The final state is the one that an SCF with a closed shell reached, and there are no satellites, widths or intensities. Few atoms lie beside a dilute defect, so a shift doesn't show that its peak could be seen. A small v is a vacancy.", "lab_check": "This method missed its lab check, whose mark was a mean miss of 25%. On 36 shifts of a host's atom with one or two known bonds changed, r²SCAN's mean miss was 0.63 eV, or 56% of the measured shifts' mean size (59% in HSE06 and 52% in PBEsol). Of the 34 that were measured at 0.3 eV or more, it gave 33 the right sign and 1 almost no shift, but it gave the smaller shift of Si–H in silicon the wrong sign. All are lines of O, C, Si, Ge or As, so no metal's line was checked, and none was measured at a lone defect in a bulk crystal. They are of the same bond at a surface, at an interface or in a film, where its strain, screening and charge differ. Our shift was too large in 13 of the 14 where our defect was charged (mostly O–H), and too small in 15 of the 22 where it was neutral. On 6 shifts between two forms of a guest, mostly in heavily doped or implanted samples, r²SCAN's mean miss was 2.55 eV (89%), with every sign right. Most of that miss is from two shifts in SiO₂ between forms of opposite charge, which it made about 2.5 times too large.", "known_error": "In our tests in r²SCAN, a cell about twice as large moved 35 shifts at 16 charged defects by a mean 0.02 eV (1.5% of their mean size) and at most 0.08, and 12 shifts at 6 neutral ones by a mean 0.04 eV (6%) and at most 0.15, at a deep defect in silicon. A cutoff of 600 eV with harder PAW files for the light elements moved 20 shifts by a mean 0.01 eV (0.7%). Like atoms' core levels in the perfect cells differ by up to 0.04 eV, and mostly by under 0.01, so a shift of under 0.1 eV means little. Searching 61 defects again, with three times the random moves, found a lower state at 7 of their 183 stable charges (4%).", "notes": ["H has no core level.", "For Be 1s, r²SCAN's initial-state shifts are rough, and so are its screening parts. The whole shifts aren't affected."], "lines": [{"line": "F 1s", "atom": "F1", "which": "the defect's own F", "neighbours_in_r²SCAN": "2 Be at 1.55 to 1.56 Å", "Bader_charge_in_r²SCAN_e": -0.93, "against": "the line of F_O(+1) in the same crystal", "shift_eV": {"r²SCAN": -2.15, "HSE06": -2.13, "PBEsol": -2.07}, "agreement_between_methods": "The three methods agree on the sign. They span 0.08 eV, or 4% of their mean size.", "parts_in_r²SCAN_eV": {"initial_state": -2.44, "screening": 0.29}, "alignment_and_images_included_in_r²SCAN_eV": -0.49, "reference_sites_in_r²SCAN": [{"neighbours": "4 Be at 1.80 to 1.89 Å", "Bader_charge_e": -0.95}]}, {"line": "Be 1s", "atom": "Be6", "which": "the Be whose bonds the defect changes most, or one of several such, which is on or near a site of its own, 1.6 Å from the nearest part of the defect", "neighbours_in_r²SCAN": "1 F at 1.56 Å and 3 O at 1.62 Å", "Bader_charge_in_r²SCAN_e": 1.73, "against": "the line of Be in the perfect crystal", "shift_eV": {"r²SCAN": 0.42, "HSE06": 0.41, "PBEsol": 0.4}, "agreement_between_methods": "The three methods agree on the sign. They span 0.02 eV, or 5% of their mean size.", "alignment_and_images_included_in_r²SCAN_eV": 0.01, "reference_sites_in_r²SCAN": [{"neighbours": "4 O at 1.64 to 1.65 Å", "Bader_charge_e": 1.72}]}, {"line": "O 1s", "atom": "O17", "which": "of the O at and around the defect, the one with the largest initial-state shift, which is on or near a site of its own, 2.7 Å from the nearest part of the defect", "neighbours_in_r²SCAN": "4 Be at 1.63 to 1.67 Å", "Bader_charge_in_r²SCAN_e": -1.72, "against": "the line of O in the perfect crystal", "shift_eV": {"r²SCAN": 0.19, "HSE06": 0.18, "PBEsol": 0.17}, "agreement_between_methods": "The three methods agree on the sign. They span 0.02 eV, or 11% of their mean size.", "parts_in_r²SCAN_eV": {"initial_state": 0.24, "screening": -0.05}, "alignment_and_images_included_in_r²SCAN_eV": 0.01, "reference_sites_in_r²SCAN": [{"neighbours": "4 Be at 1.64 to 1.65 Å", "Bader_charge_e": -1.72}]}], "structure_in_r²SCAN": {"shape": "One F lies 0.59 Å from a 4-fold site of O, with 2 Be at 1.55 to 1.56 Å and 1 H at 1.88 Å. One H lies between the sites, with 2 Be at 1.38 Å. Those two atoms are 1.88 Å apart.", "largest_force_eV_per_Å": 0.03, "triplet_above_the_closed_shell_at_this_structure_and_k_point_eV": 7.57, "nearest_and_most_shifted_atoms": {"columns": "atom, x, y and z (Å from the defect's middle), Bader charge (e), and initial-state shift (eV; Be 1s, F 1s and O 1s) from its own site in the perfect crystal, or for one of the defect's own atoms from its reference", "rows": ["F1 0.001 -0.760 -0.554 -0.93 -2.44", "H2 -0.001 0.760 0.554 -0.77 –", "Be3 -1.373 0.666 0.466 +1.70 -0.06", "Be4 1.371 0.666 0.466 +1.70 -0.06", "Be5 0.000 -2.044 0.318 +1.72 +0.18", "Be6 -0.001 -0.378 -2.064 +1.73 +0.26", "Be7 -0.001 2.801 0.343 +1.73 +0.15", "O8 1.416 0.513 2.088 -1.73 -0.14", "O9 -1.418 0.511 2.089 -1.73 -0.14", "O10 -1.416 2.137 -0.219 -1.73 -0.17", "O11 1.414 2.138 -0.218 -1.73 -0.17", "Be12 -0.001 -0.253 2.506 +1.73 +0.30", "O13 -0.001 -1.939 -2.503 -1.71 -0.14", "O14 1.368 -2.700 -0.210 -1.72 +0.02", "O15 -1.368 -2.700 -0.210 -1.72 +0.02", "O16 0.000 2.819 2.005 -1.72 -0.01", "O17 -0.001 -1.825 1.939 -1.72 +0.24", "Be18 -2.728 2.866 0.339 +1.72 -0.20", "Be19 2.727 2.867 0.340 +1.72 -0.20", "Be20 2.720 -0.292 2.557 +1.72 -0.19", "Be21 -2.722 -0.295 2.558 +1.72 -0.19"]}, "references": {"F_O(+1)": "One F lies on a 4-fold site of O, with 4 Be at 1.80 to 1.89 Å."}, "primitive_cell_Å": ["2.6907 0.0000 0.0000", "-1.3454 2.3303 0.0000", "0.0000 0.0000 4.3706"], "supercell_matrix": [[-3, -5, 1], [-5, -3, -1], [4, 1, -2]], "nearest_image_Å": 12.5}, "run_times": ["r²SCAN relaxation in VASP, with core levels and a triplet's single point, 2 runs (224 to 225 atoms): 618 to 678 s each on 16 vCPUs (AMD EPYC, Intel Xeon).", "r²SCAN relaxation of the perfect cell in VASP, with core levels (224 atoms): 248 s on 16 vCPUs (AMD EPYC).", "r²SCAN single point in VASP, and its Bader charges in critic2, 3 runs (224 to 225 atoms): 207 to 473 s each on 16 vCPUs (AMD EPYC, Intel Xeon).", "r²SCAN single points without a core hole and with each, in VASP, from a semilocal warm-up, 4 runs (224 to 225 atoms): 400 to 672 s each on 16 vCPUs (AMD EPYC, Intel Xeon).", "HSE06 single point without a core hole, in VASP, from a semilocal warm-up, 3 runs (224 to 225 atoms): 876 to 1,133 s each on 16 vCPUs (AMD EPYC, Intel Xeon).", "HSE06 single point with a core hole, in VASP, from a semilocal warm-up, 6 runs (224 to 225 atoms): 675 to 1,142 s each on 16 vCPUs (AMD EPYC, Intel Xeon).", "PBEsol single points without a core hole and with each, in VASP, from a semilocal warm-up, 4 runs (224 to 225 atoms): 211 to 307 s each on 16 vCPUs (AMD EPYC).", "PBEsol single point without a core hole, in VASP, from a semilocal warm-up (224 atoms): 63 s on 16 vCPUs (AMD EPYC)."]}